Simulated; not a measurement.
{"formula": "Cd4Te3S", "space_group": "Pmm2", "property": "point defect", "of": {"defect": "interstitial Te"}, "method": {"name": "r²SCAN+rVV10 supercell at one k-point, searched from several starting structures in PBEsol, corrected for its size, and set against HSE06's band edges", "program": "VASP 6.6.1, with our DFT code for the band edges and the permittivity, and pydefect 0.10.1 for the correction", "known_error": "This sort of defect wasn't checked systematically, but donors' levels deeper than 0.1 eV were 0.4 eV from measured ones on average, and anion vacancies' 0.6 eV; formation energies were 0.5 eV off for Schottky and Frenkel pairs, nearly all in halides, and a like calculation of neutral oxygen vacancies was 0.8 eV off."}, "notes": ["Charges from +4 to −2 were calculated, in a supercell of 48 atoms whose images lie 11.0 Å apart. There, at one mean-value k-point, away from Γ, VASP relaxed 32 defect structures with PBEsol, and then, with r²SCAN+rVV10, the best at each charge that the defect held. A relaxation stops, often at its first step in the second functional, once it is predicted to gain under 4 meV more in the first or 8 meV in the second, and that gain is counted. One that runs out of steps may have up to 50 meV left. The size correction (after Kumagai and Oba) uses a static permittivity of 10.3 to 10.6 by axis.", "The remaining notes are on the crystal's structure and ground state.", "Without spin–orbit coupling, a narrow gap in r²SCAN+rVV10 of a compound of Sb, Te, Hg or Tl can be too wide as well as too narrow.", "With spin–orbit coupling a gap in r²SCAN+rVV10 is usually too narrow, so it needn't be nearer the real one than the gap without."], "caution": "Some of these results are doubtful; see the notes after them.", "structure": {"cell": {"a": 4.493, "b": 9.017, "c": 6.305}, "sites": [["Cd", "1a", 0, 0, 0], ["Cd", "1b", 0, 0.5, 0.0561], ["Cd", "2h", 0.5, 0.2697, 0.4989], ["Te", "1c", 0.5, 0, 0.2673], ["Te", "2g", 0, 0.2628, 0.7653], ["S", "1d", 0.5, 0.5, 0.2623]], "relaxed_in": "r²SCAN+rVV10", "starting_structure": "a calculated one, made by putting other elements into a structure from the Materials Project or the Crystallography Open Database and relaxing it with the learned potential PET-OMat"}, "values": {"host_band_gap_eV": 1.35, "stable_charges": [1, 0], "transition_levels": [{"charges": "+1/0", "above_valence_band_eV": 0.25, "below_conduction_band_eV": 1.1}], "formation_energy_with_fermi_level_at_valence_band_top_eV": {"+3": 2.05, "+2": 1.49, "+1": 1.36, "0": 1.61}, "formation_energy_with_fermi_level_in_mid_gap_eV": 1.61, "growth_for_these_energies": {"favours_the_defect": "most", "chemical_potentials_from_elements_at_0_K_eV": {"Te": 0.0}, "in_equilibrium_with": ["the phases into which the crystal would decompose, in its place", "elemental Te"]}, "opposite_growth": {"chemical_potentials_from_elements_at_0_K_eV": {"Te": -1.03}, "in_equilibrium_with": ["the phases into which the crystal would decompose, in its place", "elemental Cd", "solid CdTe from the Materials Project"], "adds_to_formation_energy_eV": 1.03}, "unpaired_electrons": {"+1": 1, "0": 0}, "capture_of_a_carrier": {"charge_before": 1, "captures": "electron", "zero_phonon_line_eV": 1.1, "relaxation_energy_eV": 0.22, "mean_phonon_energy_meV": 18, "huang_rhys_factor": 12.3, "classical_barrier_to_nonradiative_capture_eV": 0.86, "emission_peak_if_radiative_eV": 0.87, "emission_width_at_300_K_eV": 0.26}}, "ground_state": {"method": "r²SCAN+rVV10", "program": "our DFT code", "energy_above_hull_meV_per_atom": 21, "magnetic_order": "none"}, "notes_on_the_results": {"notes": ["Aligned by the mean electrostatic potential, HSE06's valence-band top lies 0.23 eV below r²SCAN+rVV10's, and its conduction-band bottom 0.21 eV above r²SCAN+rVV10's, whose gap is 0.91 eV with the supercell's settings. These values leave out spin–orbit coupling, which narrows the ground state's gap by 0.18 eV. Unless it is said below, a deep level stays put while those edges move, so its depth changes by that edge's shift.", "At a charge of 0, it has 1 S at 2.44 Å and 2 Cd at 2.79 Å, and one S atom has moved 1.4 Å away from it. At a charge of +1, with one unpaired electron and 61% of the atoms' spin on one Te and one S, it has 1 S at 2.38 Å and 2 Cd at 2.88 Å, and one S atom has moved 1.5 Å away from it.", "At a charge of +2 it or the atoms near it can rearrange, but the best such structure that was found misses being stable by 0.13 eV where it comes nearest: it has 3 Te at 2.74 to 3.14 Å and 2 Cd at 3.08 Å, and one Te atom has moved 0.8 Å away from it.", "These energies put the crystal 21 meV per atom above its competing phases of other formulas, which is within the functional's error, so it is taken as level with them, which narrows the chemical potentials' range or fixes them.", "At a charge of +1 the defect can capture an electron from the conduction-band bottom, which frees 1.10 eV. The atoms then move, by 4.9 amu^½ Å in mass-weighted distance, and give 0.22 eV to phonons, so the emission peaks at 0.87 eV. Of that relaxation, 0.07 eV is the correction for the cell's size, mostly for the ions' polarisation beyond it. The motion and its forces are only those within the cell. By the forces that set off that motion, the phonons' mean energy is 18 meV, and so the Huang–Rhys factor is 12. That makes the band 0.15 eV wide at half its height in the cold, and 0.26 eV at 300 K. The two states' parabolas cross 0.86 eV up, which is the classical barrier to capture without light. Any error in HSE06's gap passes into these energies. Stiff modes rule the phonons' mean energy, so the Huang–Rhys factor is a lower bound. In our tests in GaN, this method's emission peaks were 0.15 to 0.9 eV too low.", "With the Fermi level at the valence-band top, the formation energy is 2.71 eV at a charge of +4, 4.21 eV at −1 and 6.23 eV at −2. By these runs those charges are never stable, and in a larger cell the defect may not keep them.", "The size correction reaches 1.8 eV, so the energy at a charge of +3 is less sure. Each charge's spin was chosen at a k-point that splits degenerate levels, and in PBEsol unless another came close there, so a higher one may be the true one. Only its likeliest places were calculated, so a lower one may have been missed. Only the nearest neighbours are listed, so longer bonds may be left out.", "The remaining notes are on the crystal's structure and ground state.", "Another structure of this formula, one from Alexandria in space group Pmn2_1, lies 7 meV per atom below the crystal."]}, "run_times": {"this_property": ["Our DFT code, r²SCAN single point, 2 runs (8 atoms): 12 s (140 k-points) and 21 s (36 k-points) on 4 vCPUs (AMD EPYC).", "Our DFT code, r²SCAN single point with band energies, 4 runs (8 atoms): from 11 s (96 k-points, bands at 4 k-points) to 65 s (96 k-points, bands at 108 k-points) on 4 vCPUs, summing to 2.3 min.", "Our DFT code, HSE06 single point (8 atoms, 72 k-points): 81 s on 16 vCPUs (AMD EPYC).", "Our DFT code, r²SCAN DFPT Γ-point phonons, permittivity and Born charges with their ground state (8 atoms, 96 k-points, 350-point k-mesh for the density and further k-points of its own for the field's response): 9.9 min on 4 vCPUs (Intel Xeon Platinum 8488C).", "pydefect, finite-size charge corrections, 31 runs: 2 to 4 s each on 4 vCPUs (AMD EPYC), summing to 73 s.", "Its runs, timed or not, include those on the perfect crystal, and any on an element, but not those behind its hull of competing phases."]}}